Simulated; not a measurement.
{"formula": "Tb2Pd2Pb", "space_group": "P4/mbm", "property": "phonon spectrum", "method": {"name": "harmonic phonons by finite displacements in r²SCAN", "program": "Our DFT code for the forces and phonopy 4.13 for the interpolation, with our own scripts for the force constants and sums", "known_error": "In our tests on crystals that r²SCAN makes metals without moments, the entropy at 298 K was typically 2% from the measured one and at worst 13% too low (13 crystals), the highest optical frequency at Γ, without any longitudinal shift, typically 4% and at worst 14% (14), and the zone's boundary wasn't tested."}, "notes": ["The force constants are from frozen waves at 7 distinct wavevectors, on a superlattice that is at least 14 Å across.", "The electrons are smeared by 0.15 eV, which weakens any anomaly that comes from the Fermi surface.", "The sums over the modes are given whether or not the crystal survives to each temperature, and leave out anharmonicity, thermal expansion and the electrons' part.", "The sums also lack the part of the 4f electrons that are held in the core.", "The k-points can move a metal's low modes far: in our tests a denser mesh raised one by half in one metal, and made a large imaginary one real in another.", "An instability that the Fermi surface causes between the calculated wavevectors could be missed, as could a weak one to a uniform strain.", "The Debye temperature is that of a Debye spectrum with the same mean frequency, and can lie far from the usual one, which rests on the sound waves.", "The dispersion's lines are in the reciprocal axes of the conventional cell, and run from Γ up to the wave that doubles the primitive cell. A point with * is interpolated, which is least sure for the lowest branches, and can make a real mode imaginary.", "The vibrations are calculated without spin–orbit coupling, which can shift them with such heavy atoms.", "Our tests of these vibrations against measurement had no crystal with a partly filled 4f shell in the core.", "The remaining notes are on the crystal's structure and ground state.", "Tb is calculated as trivalent, with its 4f electrons held in the core, so their moment and levels are left out. Its PAW file is pslibrary's, regenerated with an added f projector that was set by agreement with VASP.", "The ground state's values with spin–orbit coupling are our DFT code's without it, plus the changes that VASP finds in r²SCAN, since our DFT code can't add it with our PAW files that hold 4f electrons in the core."], "structure": {"cell": {"a": 7.827, "c": 3.659}, "sites": [["Tb", "4g", 0.1731, 0.6731, 0], ["Pd", "4h", 0.3751, 0.8751, 0.5], ["Pb", "2b", 0, 0, 0.5]], "relaxed_in": "r²SCAN", "starting_structure": "a measured one from the Crystallography Open Database"}, "values": {"has_imaginary_modes": false, "highest_frequency_cm-1": 164, "optical_frequencies_at_gamma_cm-1": [49, 55, 55, 57, 58, 66, 72, 72, 73, 80, 80, 80, 90, 100, 100, 100, 102, 105, 105, 110, 110, 118, 118, 123, 125, 161, 164], "frequencies_at_zone_boundary_cm-1": {"Z": [24, 47, 49, 49, 66, 72, 72, 74, 74, 76, 77, 77, 83, 86, 86, 90, 90, 90, 98, 105, 107, 112, 112, 112, 127, 135, 135, 135, 159, 161], "X": [36, 36, 37, 37, 54, 54, 58, 58, 69, 69, 75, 75, 77, 77, 77, 77, 100, 100, 104, 104, 105, 105, 112, 112, 118, 118, 125, 125, 163, 163], "R": [37, 37, 52, 52, 66, 66, 72, 72, 77, 77, 84, 84, 84, 84, 88, 88, 89, 89, 90, 90, 109, 109, 123, 123, 124, 124, 134, 134, 161, 161], "A": [39, 39, 55, 55, 70, 70, 71, 71, 72, 72, 73, 73, 84, 84, 87, 87, 88, 88, 93, 93, 114, 114, 124, 124, 126, 126, 130, 130, 161, 161], "M": [42, 42, 44, 44, 46, 46, 55, 55, 71, 71, 72, 72, 72, 72, 85, 85, 103, 103, 104, 104, 106, 106, 110, 110, 115, 115, 121, 121, 161, 161]}, "dispersion_cm-1": {"(ζ, 0, 0)": {"ζ = 0": [0, 0, 0, 49, 55, 55, 57, 59, 66, 72, 72, 73, 80, 80, 80, 90, 100, 100, 100, 102, 105, 105, 110, 110, 118, 118, 123, 125, 161, 164], "ζ = 1/4*": [19, 20, 36, 47, 49, 54, 57, 58, 63, 70, 74, 74, 78, 78, 81, 93, 94, 101, 102, 103, 104, 107, 109, 113, 115, 121, 122, 126, 162, 164], "ζ = 1/2": [36, 36, 37, 37, 54, 54, 58, 58, 69, 69, 75, 75, 77, 77, 77, 77, 100, 100, 104, 104, 105, 105, 112, 112, 118, 118, 125, 125, 163, 163]}, "(ζ, ζ, 0)": {"ζ = 0": [0, 0, 0, 49, 55, 55, 57, 59, 66, 72, 72, 73, 80, 80, 80, 90, 100, 100, 100, 102, 105, 105, 110, 110, 118, 118, 123, 125, 161, 164], "ζ = 1/4*": [25, 27, 46, 47, 49, 53, 56, 57, 61, 70, 72, 74, 76, 78, 81, 90, 99, 99, 104, 104, 104, 107, 110, 113, 115, 120, 120, 126, 162, 163], "ζ = 1/2": [42, 42, 44, 44, 46, 46, 55, 55, 71, 71, 72, 72, 72, 72, 85, 85, 103, 103, 104, 104, 106, 106, 110, 110, 115, 115, 121, 121, 161, 161]}, "(0, 0, ζ)": {"ζ = 0": [0, 0, 0, 49, 55, 55, 57, 59, 66, 72, 72, 73, 80, 80, 80, 90, 100, 100, 100, 102, 105, 105, 110, 110, 118, 118, 123, 125, 161, 164], "ζ = 1/4*": [41, 41, 48, 57, 57, 58, 66, 69, 69, 71, 79, 83, 83, 83, 87, 93, 93, 93, 99, 99, 99, 100, 115, 115, 121, 121, 128, 128, 161, 163], "ζ = 1/2": [24, 47, 49, 49, 66, 72, 72, 74, 74, 76, 77, 77, 83, 86, 86, 90, 90, 90, 98, 105, 107, 112, 112, 112, 127, 135, 135, 135, 159, 161]}}, "density_of_states": {"bin_width_cm-1": 10, "percent_of_modes": [0, 0, 1, 3, 7, 9, 6, 16, 10, 11, 9, 10, 10, 2, 0, 0, 6]}, "mean_frequency_cm-1": 90, "mean_frequency_by_element_cm-1": {"Tb": 90, "Pd": 101, "Pb": 69}, "debye_temperature_of_the_mean_frequency_K": 173, "widest_gap_cm-1": 24, "branch_groups": [{"branches": 28, "range_cm-1": [0, 135], "kinetic_energy_percent": {"Tb": 42, "Pd": 36, "Pb": 21}}, {"branches": 2, "range_cm-1": [159, 164], "kinetic_energy_percent": {"Pd": 93}}], "zero_point_energy_meV_per_atom": 16.8, "vibrational_free_energy_meV_per_atom": {"50 K": 15, "100 K": 7, "200 K": -25, "298 K": -69, "600 K": -248, "1000 K": -546}, "vibrational_entropy_J_per_K_mol_atoms": {"50 K": 9.2, "100 K": 22.0, "200 K": 38.0, "298 K": 47.7, "600 K": 64.9, "1000 K": 77.6}, "isochoric_heat_capacity_J_per_K_mol_atoms": {"50 K": 14.8, "100 K": 21.5, "200 K": 24.0, "298 K": 24.5, "600 K": 24.8, "1000 K": 24.9}, "isochoric_specific_heat_at_298_K_J_per_g_K": 0.166, "mean_on_site_force_constant_N_per_m": {"Tb": 84, "Pd": 71, "Pb": 64}, "rms_displacement_along_one_axis_at_298_K_Å": {"Tb": 0.097, "Pd": 0.104, "Pb": 0.102}, "rms_displacement_along_one_axis_at_0_K_Å": {"Tb": 0.037, "Pd": 0.043, "Pb": 0.036}, "rms_displacement_by_axis_at_298_K_Å": {"Tb": {"c": 0.086, "perpendicular to c": 0.102}, "Pd": {"c": 0.115, "perpendicular to c": 0.098}, "Pb": {"c": 0.117, "perpendicular to c": 0.093}}}, "ground_state": {"method": "r²SCAN", "program": "our DFT code", "energy_above_hull_meV_per_atom": 0, "magnetic_order_without_4f_moments": "none"}, "notes_on_the_results": {"notes": ["The zone's boundary is listed only where a wave doubles the cell. The softest mode there has 60% of its kinetic energy on Pd and 40% on Tb. Pd moves furthest."]}, "run_times": {"this_property": ["Our DFT code, r²SCAN single point (10 atoms, 512 k-points): 46 s on 4 vCPUs (Intel Xeon).", "Our DFT code, r²SCAN single point, 33 runs: from 29 s (10 atoms, 512 k-points) to 11 min (40 atoms, 128 k-points) on 16 vCPUs, summing to 2.2 h.", "phonopy, phonon spectrum and thermal properties from given force constants (10 atoms): 1 s on 4 vCPUs (Intel Xeon).", "phonopy, phonon density of states from given force constants (10 atoms): 1 s on 4 vCPUs (Intel Xeon).", "phonopy, phonon dispersion from given force constants (10 atoms): 1 s on 4 vCPUs (Intel Xeon).", "Together these used 35 vCPU-hours."]}}